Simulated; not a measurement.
{"formula": "C12H10N2S6", "space_group": "P-1", "property": "refractive index and optical absorption", "method": {"name": "r²SCAN+rVV10 by independent particles, moved to HSE06's gap, without excitons, local fields, phonons or spin–orbit coupling", "program": "dft", "known_error": "In our tests on three crystals of molecules or rare-gas atoms the refractive index was 6 to 9% too high, partly because their relaxed cells are denser than the measured ones."}, "notes": ["Local fields, which are strong in a molecule or a molecular ion, would lower the index most along its bonds, and can halve the birefringence.", "The onsets rest on HSE06's gap, which is too narrow in such crystals, and leave out excitons, which lower a real edge and so take back much of that error, or reverse it. In our two tests, that gap lay 0.3 and 0.4 eV above the measured edge of absorption."], "caution": "Some of these results are doubtful; see the notes after them.", "values": {"refractive_index_at_long_wavelengths": 2.02, "electronic_permittivity": 4.08, "refractive_index_at_589_nm": 2.02, "refractive_index_at_589_nm_by_polarisation": {"at 39° from b": 1.67, "at 41° from a": 2.01, "at 33° from c": 2.31}, "birefringence_at_long_wavelengths": 0.455, "birefringence_at_589_nm": 0.637, "abbe_number": null, "onset_of_direct_absorption_at_1_per_μm_eV": 1.39, "onset_above_band_gap_eV": 0.07, "onset_of_direct_absorption_at_10_per_μm_eV": 3.44, "direct_absorption_at_589_nm_per_μm": 0, "efficiency_of_an_ideal_solar_cell_0.5_μm_thick_by_direct_absorption_percent": 19.1}, "structure": {"cell": {"a": 7.684, "b": 8.734, "c": 12.371, "alpha": 75.74, "beta": 77.55, "gamma": 73.1}, "sites": [["C", "2i", 0.0034, 0.0568, 0.2488], ["C", "2i", 0.0101, 0.6855, 0.4129], ["C", "2i", 0.0119, 0.4354, 0.7544], ["C", "2i", 0.0599, 0.8622, 0.6597], ["C", "2i", 0.0651, 0.7381, 0.491], ["C", "2i", 0.189, 0.3692, 0.7123], ["C", "2i", 0.2396, 0.6863, 0.0071], ["C", "2i", 0.242, 0.7987, 0.623], ["C", "2i", 0.2629, 0.508, 0.0625], ["C", "2i", 0.3342, 0.0917, 0.9138], ["C", "2i", 0.3825, 0.8028, 0.678], ["C", "2i", 0.4706, 0.1599, 0.8203], ["H", "2i", 0.1423, 0.7232, 0.9475], ["H", "2i", 0.189, 0.7653, 0.0689], ["H", "2i", 0.2071, 0.1014, 0.8838], ["H", "2i", 0.307, 0.4303, -0.0005], ["H", "2i", 0.2987, 0.1546, 0.9847], ["H", "2i", 0.3628, 0.4648, 0.1211], ["H", "2i", 0.3714, 0.7065, 0.9604], ["H", "2i", 0.3936, 0.9627, 0.9447], ["H", "2i", 0.4043, 0.8425, 0.1501], ["H", "2i", 0.5122, 0.0922, 0.7517], ["N", "2i", 0.0578, 0.9884, 0.1743], ["N", "2i", 0.4955, 0.8046, 0.726], ["S", "2i", 0.0478, 0.4587, 0.1358], ["S", "2i", 0.1005, 0.1582, 0.4112], ["S", "2i", 0.16, 0.5754, 0.3146], ["S", "2i", 0.2238, 0.2803, 0.5939], ["S", "2i", 0.297, 0.7069, 0.5058], ["S", "2i", 0.3821, 0.376, 0.7609]], "relaxed_in": "r²SCAN+rVV10", "starting_structure": "a measured one from the Crystallography Open Database"}, "ground_state": {"method": "r²SCAN+rVV10", "program": "dft", "energy_above_hull_meV_per_atom": 314, "magnetic_order": "none"}, "notes_on_the_results": {"notes": ["Every transition is moved up by 0.65 eV, which makes the least direct gap 1.39 eV, as in HSE06. The band gap in HSE06 is 1.32 eV, and without phonons nothing is absorbed between the two.", "The transition across r²SCAN+rVV10's least direct gap, at Γ, is weak: its Kane energy 2|p|²/m is 0.08 eV, as a mean over polarisations. The first transition at that point whose mean Kane energy is 1 eV or more lies 2.50 eV higher.", "Some polarisation reaches 1 per μm at 1.39 eV, but from 2.02 to 2.19 eV none does, and only at 2.68 eV do they all. The first polarisation lies at 41° from a and the last at 36° from c, 78° apart. In between, the strongest absorption falls back to 0.00 per μm, at 2.08 eV.", "Up to 8 eV, the mean ε₂, smoothed by 0.1 eV, has 8 peaks, of which the lowest in energy and the most prominent are 1.0 at 1.5 eV, 3.5 at 3.9 eV, 2.8 at 4.5 eV and 2.9 at 4.9 eV.", "The mean index doesn't rise from 656 nm to 486, where it is 2.23 and 2.19, so it has no Abbe number.", "Sunlight (AM1.5G) offers 35.4 mA/cm² above the band gap of 1.32 eV, of which a film 500 nm thick on a mirror, with no reflection at its front, absorbs 20.5 by direct transitions. With only the radiative loss of a perfect absorber with that gap, a film's efficiency would be 19.1%.", "A weaker band lies below the main absorption, and the onset at 1 per μm may be either's.", "The remaining notes are on the crystal's structure and ground state.", "Its volume ends 7% smaller than in the measured structure from which it began. The calculation leaves out thermal and zero-point expansion.", "In our tests on crystals of molecules, so narrow a gap in r²SCAN+rVV10 was typically 25 to 40% narrower than HSE06's, which may itself be too narrow."]}, "run_times": {"this_property": ["HSE06 single point with band energies (60 atoms, 12 k-points, bands at 7 k-points): 66 s on 32 vCPUs (Intel Xeon).", "r²SCAN+rVV10 single point with independent-particle optics (60 atoms, 48 k-points, 12-point k-mesh for the optics, 272 bands, k·p interpolation between the k-points): 1.9 min on 16 vCPUs (Intel Xeon).", "r²SCAN+rVV10 single point with independent-particle optics (60 atoms, 48 k-points, 1 k-point for the optics, 75 empty bands): 1.7 min on 16 vCPUs (Intel Xeon).", "Together these used 93 vCPU-minutes."]}}